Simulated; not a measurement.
{"formula": "Al2O3", "space_group": "R-3c", "property": "a dopant's or impurity's charge states, levels and formation energy", "of": {"defect": "Y on Al's site"}, "series": ["Guests on Al's site in Al2O3 (R-3c)", "Y on Al's site in different crystals"], "results": {"r²SCAN": {"method": {"name": "r²SCAN supercell at one k-point, searched from several starting structures in PBEsol, corrected for its size, and set against HSE06's band edges, with the energies of the states that are stable or nearly so from a larger supercell of 190 atoms", "program": "VASP 6.6.1 for the supercells and the alignment of the band edges, and our DFT code for the host's permittivities, gap in HSE06 and competing phases, with our own scripts for the search, the relaxations and the size correction", "known_error": "As it's run here, against 16 measured levels of s and p elements on a site (12 in Si or Ge), this method was 0.09 eV off on average, or 7% of the gap (34% at worst), where guessing mid-gap is 31% off. That passed our mark. It gave no value for 2 more. The tests of the method as it's run here weren't blind: the calculation, and our rules for which values count, were refined after results on those cases had been seen, though nothing was fitted to them. Localised holes have come out as much as 0.8 eV too deep, which for Zn in Ga₂O₃ was 108% of the measured depth. Formation energies were checked only for 8 interstitial 3d metals in Si, and were 0.43 eV (16%) from measured ones on average, and mostly too low.", "formation_energies": "They are VASP's, all lowered by 0.06 eV, which is our DFT code's difference from it on single points at a charge of 0, each with its own elements. That is because VASP's PAW files here are lighter."}, "values": {"host_band_gap_in_HSE06_eV": 8.11, "stable_charges": [1, 0], "transition_levels": [{"charges": "+1/0", "rests_on": "the carrier's orbital in the distorted cell without it, which avoids self-interaction", "above_valence_band_eV": 1.2, "below_conduction_band_eV": 6.91, "kind": "hole localised at the defect"}], "formation_energy_with_fermi_level_at_valence_band_top_eV": {"+1": 1.76, "0": 2.95, "-1": 11.46, "-2": 19.67}, "formation_energy_with_fermi_level_in_mid_gap_eV": 2.95, "growth_for_these_energies": {"favours_the_defect": "most", "chemical_potentials_from_elements_at_0_K_eV": {"Y": -1.83, "Al": -0.02}, "in_equilibrium_with": ["solid Y₃Al₅O₁₂ from the Materials Project"]}, "unpaired_electrons": {"+1": 1, "0": 0}, "capture_of_a_carrier": {"charge_before": 1, "captures": "electron", "zero_phonon_line_eV": 6.91, "relaxation_energy_eV": 1.59, "mean_phonon_energy_meV": 83, "huang_rhys_factor": 19.2, "classical_barrier_to_nonradiative_capture_eV": 4.43, "emission_peak_if_radiative_eV": 5.32, "emission_width_at_300_K_eV": 0.89}}, "bader_charges": {"method": "Bader's partition of r²SCAN's density in our DFT code, on VASP's structures and spins, in units of e. They are usually much smaller than formal charges.", "by_the_cell's_charge": {"0": {"guest": 2.18, "atom_that_it_replaces": 2.6, "nearest_neighbours": [{"element": "O", "count": 6, "mean_charge": -1.67, "in_the_perfect_crystal": -1.73}]}}}, "second_code": {"method": "Our DFT code repeated the stable states in r²SCAN as single points on VASP's structures and spins, with its own PAW files and its own energies of the elements. It then searched each for a lower electronic state, with the spin free and the atoms held. The structures, the band edges, any change in a larger supercell and any hydrogen-like estimate are taken from the first calculation, so those aren't checked. For a localised carrier only the closed shell at its structure was repeated, since its energy is taken from that.", "levels_above_valence_band": {"(+1/0)": {"VASP_eV": 1.2, "dft_eV": 1.19, "difference_as_percent_of_the_gap": -0.1}}, "formation_energy_from_the_elements_in_mid_gap": {"VASP_eV": 1.2, "dft_eV": 1.14, "difference_as_percent": -4.6}, "search_by_charge": {"0": "It found no state more than 0.05 eV lower."}}}, "HSE06": {"method": {"name": "HSE06 supercell at one k-point, with the atoms relaxed from where r²SCAN left them after a search in PBEsol, and corrected for its size, with r²SCAN's changes of energy in a larger supercell of 190 atoms", "program": "Our DFT code, after the semilocal runs in VASP 6.6.1, with our own scripts for the search, the relaxations and the size correction", "known_error": "As it's run here, against 18 measured levels of s and p elements on a site (13 in Si or Ge), this method was 0.08 eV off on average, or 9% of the gap (36% at worst), and mostly too high, where guessing mid-gap is 32% off. That passed our mark. The tests of the method as it's run here weren't blind: the calculation, and our rules for which values count, were refined after results on those cases had been seen, though nothing was fitted to them. It usually binds a localised hole less deeply than the study in r²SCAN does."}, "values": {"host_band_gap_eV": 8.12, "stable_charges": [1, 0], "transition_levels": [{"charges": "+1/0", "above_valence_band_eV": 0.37, "below_conduction_band_eV": 7.75}], "capture_of_a_carrier": {"charge_before": 1, "captures": "electron", "zero_phonon_line_eV": 7.75, "relaxation_energy_eV": 1.63, "mean_phonon_energy_meV": 83, "huang_rhys_factor": 19.7, "classical_barrier_to_nonradiative_capture_eV": 5.76, "emission_peak_if_radiative_eV": 6.13, "emission_width_at_300_K_eV": 0.9}}}, "DD-RSH-CAM": {"method": {"name": "DD-RSH-CAM supercell at one k-point, with the atoms relaxed from where r²SCAN left them after a search in PBEsol, and corrected for its size, with r²SCAN's changes of energy in a larger supercell of 190 atoms", "program": "Our DFT code, after the semilocal runs in VASP 6.6.1, with our own scripts for the search, the relaxations and the size correction", "known_error": "As it's run here, against 16 measured levels of s and p elements on a site (13 in Si or Ge), this method was 0.10 eV off on average, or 10% of the gap (42% at worst), and mostly too high, where guessing mid-gap is 31% off. That passed our mark. It gave no value for 2 more. The tests of the method as it's run here weren't blind: the calculation, and our rules for which values count, were refined after results on those cases had been seen, though nothing was fitted to them. Localised holes have come out over 1 eV too deep, which for Li in MgO is over 150% of the measured depth."}, "values": {"host_band_gap_eV": 9.99, "stable_charges": [1, 0, -2], "further_charges_may_be_stable": true, "transition_levels": [{"charges": "+1/0", "above_valence_band_eV": 1.71, "below_conduction_band_eV": 8.28}, {"charges": "0/-2", "above_valence_band_eV": 9.52, "below_conduction_band_eV": 0.47}], "capture_of_a_carrier": {"charge_before": 1, "captures": "electron", "zero_phonon_line_eV": 8.28, "relaxation_energy_eV": 1.9, "mean_phonon_energy_meV": 75, "huang_rhys_factor": 25.4, "classical_barrier_to_nonradiative_capture_eV": 5.35, "emission_peak_if_radiative_eV": 6.38, "emission_width_at_300_K_eV": 0.94}}}}, "agreement": "The functionals r²SCAN, HSE06 and DD-RSH-CAM agree that this defect can turn positive (a donor level), but not on whether it can also turn negative (an acceptor level): in r²SCAN and HSE06 it is stable at a charge of +1 and 0; in DD-RSH-CAM at +1, 0 and −2. A level counts here however deep it is, and needn't dope the crystal. Further charges may be stable in DD-RSH-CAM. The one level that can be compared is (+1/0): r²SCAN, HSE06 and DD-RSH-CAM put it 15%, 5% and 17% of the way up their gaps, and differ by 12% of the gap. These results aren't independent: the hybrids start from r²SCAN's structures and spins, or from each other's, and try no other charge, and r²SCAN takes HSE06's band edges.", "formation_energy_from_the_elements_in_mid_gap": {"about": "The guest comes from its element at 0 K, and any atom that it replaces returns to its own, so no compound limits their chemical potentials. The Fermi level is in the middle of HSE06's gap, and each method has its own lowest charge there. The elements have r²SCAN's structures and magnetic orders in each method, but for weak moments and moves worth under 0.05 eV, and any change that r²SCAN found in a larger supercell is added in each. Unless it's noted otherwise, the r²SCAN and rev-vdW-DF2 values are VASP's, shifted by our DFT code's difference from it on single points in r²SCAN. The HSE06 value comes from the same code and supercells as its levels, with no dispersion forces. The rev-vdW-DF2 value comes from single points in VASP on r²SCAN's structures and spins, at each charge within 0.5 eV of the lowest in r²SCAN. HSE06's and rev-vdW-DF2's formation energies haven't been checked against measurements. HSE06's value rests on elemental Y, and a hybrid is poorly suited to a metal with partly filled d bands.", "r²SCAN": {"program": "VASP, shifted towards our DFT code", "charge": 0, "energy_eV": 1.14}, "HSE06": {"program": "our DFT code", "charge": 0, "energy_eV": 1.01, "by_charge_with_fermi_level_at_valence_band_top_eV": {"+1": 0.64, "0": 1.01}}, "rev-vdW-DF2": {"program": "VASP, shifted towards our DFT code", "charge": 0, "energy_eV": 1.28}, "agreement": {"on_the_sign": "they agree", "spread_eV": 0.27, "spread_as_percent_of_the_mean_size": 24}}, "explaining_quantities": {"about": "These are for the first supercell, and the charges that came out stable, except those whose energy is only an estimate. Each functional relaxes from the last one's structure, and stops once it's predicted to gain under 8 meV more (16 in r²SCAN, after its first step), so distances may be a few hundredths of an Å off its own minimum, or still the last one's. One k-point can split bonds that should be equal, by as much as 6% for a soft centre in a narrow gap, and so a splitting of that size doesn't show a real distortion. A guest's move off its site may be false too. Orbitals are Kohn–Sham ones at the supercell's one k-point, which misses the band edges, and count from that functional's own valence-band top with no correction for the cell's charge, so they aren't transition levels. The nearest atoms needn't all be bonded.", "host_band_edges_on_r²SCAN's_structure_with_the_mean_potentials_aligned": {"r²SCAN": {"valence_band_top_eV": 0.0, "conduction_band_bottom_eV": 7.15}, "HSE06": {"valence_band_top_eV": -0.88, "conduction_band_bottom_eV": 7.23}}, "host_static_permittivity_in_r²SCAN_principal_values": [9.4, 9.4, 11.4], "r²SCAN": {"moments_and_shares": "within VASP's atomic spheres", "nearest_atoms_of_the_replaced_atom_Å": {"O": [1.86, 1.86, 1.86, 1.97, 1.97, 1.97]}, "by_charge": {"+1": {"nearest_atoms_Å": {"O": [2.06, 2.07, 2.13, 2.28, 2.28, 2.32]}, "guest_off_its_site_Å": 0.36, "largest_move_of_a_host_atom_Å": 0.48, "percent_of_the_trapped_carrier_on_the_guest": 7}, "0": {"nearest_atoms_Å": {"O": [2.06, 2.06, 2.06, 2.3, 2.3, 2.3]}, "guest_off_its_site_Å": 0.32, "largest_move_of_a_host_atom_Å": 0.34, "the_cell's_moment_μB": 0, "highest_filled_orbital": {"eV": 0.18, "percent_on_the_guest": 8}, "lowest_empty_orbital": {"eV": 7.94, "percent_on_the_guest": 60}}}}, "HSE06": {"moments_and_shares": "Hirshfeld's and Voronoi's, in our DFT code", "nearest_atoms_of_the_replaced_atom_Å": {"O": [1.86, 1.86, 1.86, 1.97, 1.97, 1.97]}, "by_charge": {"+1": {"nearest_atoms_Å": {"O": [2.05, 2.05, 2.14, 2.27, 2.27, 2.31]}, "guest_off_its_site_Å": 0.34, "largest_move_of_a_host_atom_Å": 0.48, "the_cell's_moment_μB": 1, "moment_on_the_guest_μB": 0.02, "highest_filled_orbital": {"eV": 0.02, "percent_on_the_guest": 2}, "lowest_empty_orbital": {"eV": 1.87, "percent_on_the_guest": 2}}, "0": {"nearest_atoms_Å": {"O": [2.05, 2.05, 2.05, 2.28, 2.28, 2.28]}, "guest_off_its_site_Å": 0.31, "largest_move_of_a_host_atom_Å": 0.33, "the_cell's_moment_μB": 0, "highest_filled_orbital": {"eV": 0.12, "percent_on_the_guest": 2}, "lowest_empty_orbital": {"eV": 9.03, "percent_on_the_guest": 13}}}}, "DD-RSH-CAM": {"moments_and_shares": "Hirshfeld's and Voronoi's, in our DFT code", "nearest_atoms_of_the_replaced_atom_Å": {"O": [1.86, 1.86, 1.86, 1.97, 1.97, 1.97]}, "by_charge": {"+2": {"is_settled": false, "nearest_atoms_Å": {"O": [2.0, 2.06, 2.11, 2.25, 2.3, 2.43]}, "guest_off_its_site_Å": 0.51, "largest_move_of_a_host_atom_Å": 0.96, "the_cell's_moment_μB": 0, "highest_filled_orbital": {"eV": -0.04, "percent_on_the_guest": 2}, "lowest_empty_orbital": {"eV": 8.3, "percent_on_the_guest": 3}}, "+1": {"nearest_atoms_Å": {"O": [2.07, 2.07, 2.13, 2.26, 2.26, 2.31]}, "guest_off_its_site_Å": 0.33, "largest_move_of_a_host_atom_Å": 0.48, "the_cell's_moment_μB": 1, "moment_on_the_guest_μB": 0.01, "highest_filled_orbital": {"eV": 0.02, "percent_on_the_guest": 2}, "lowest_empty_orbital": {"eV": 4.76, "percent_on_the_guest": 1}}, "0": {"nearest_atoms_Å": {"O": [2.06, 2.06, 2.06, 2.27, 2.27, 2.27]}, "guest_off_its_site_Å": 0.3, "largest_move_of_a_host_atom_Å": 0.32, "the_cell's_moment_μB": 0, "highest_filled_orbital": {"eV": 0.06, "percent_on_the_guest": 2}, "lowest_empty_orbital": {"eV": 11.01, "percent_on_the_guest": 8}}, "-2": {"nearest_atoms_Å": {"O": [2.11, 2.11, 2.11, 2.28, 2.28, 2.28]}, "guest_off_its_site_Å": 0.24, "largest_move_of_a_host_atom_Å": 0.88, "the_cell's_moment_μB": 0, "highest_filled_orbital": {"eV": 6.7, "percent_on_the_guest": 22}, "lowest_empty_orbital": {"eV": 10.97, "percent_on_the_guest": 6}}}}}, "structure": {"host": {"relaxed_in": "r²SCAN", "relaxed_by": "our DFT code", "cell": {"a": 4.759, "c": 12.996}, "sites": [["Al", "12c", 0, 0, 0.1481], ["O", "18e", 0.3064, 0, 0.25]], "starting_structure": "a measured one from the Crystallography Open Database"}, "defect_in_r²SCAN": {"supercell_vectors_Å": [[-4.759, -8.244, 0.0], [-9.519, 0.0, 0.0], [-4.759, -2.748, -8.664]], "the_16_nearest_atoms_from_the_guest_by_charge_Å": {"+1": [["O", 1.03, 1.71, -0.51], ["O", -1.99, 0.19, -0.52], ["O", 0.86, -1.87, -0.54], ["O", 1.49, 0.1, 1.72], ["O", -0.76, -1.28, 1.73], ["O", -0.82, 1.35, 1.7], ["Al", -0.04, -2.76, 0.94], ["Al", 2.38, 1.49, 0.87], ["Al", -0.03, 0.07, 2.95], ["O", 1.55, -0.07, -2.54], ["Al", -2.46, 1.45, 0.86], ["O", -0.95, -1.25, -2.58], ["O", 3.03, 0.17, -0.48], ["O", -1.47, -2.66, -0.49], ["O", -0.76, 1.53, -2.58], ["Al", 2.44, -1.37, -1.39]], "0": [["O", 0.9, -1.77, -0.55], ["O", -1.99, 0.11, -0.55], ["O", 1.08, 1.67, -0.54], ["O", 1.53, 0.06, 1.71], ["O", -0.72, -1.35, 1.71], ["O", -0.81, 1.3, 1.71], ["Al", 0.0, 0.0, 2.92], ["Al", 0.02, -2.81, 0.84], ["Al", 2.42, 1.43, 0.84], ["Al", -2.45, 1.39, 0.84], ["O", -0.9, -1.35, -2.61], ["O", 1.62, -0.1, -2.6], ["O", -0.72, 1.46, -2.61], ["O", -1.44, -2.72, -0.51], ["O", 3.08, 0.12, -0.51], ["O", -1.64, 2.61, -0.51]]}}}, "notes": {"on all the methods": ["Charges from +2 to −2 were calculated, in a supercell of 80 atoms whose images lie 9.5 Å apart. There, at one mean-value k-point, away from Γ, VASP relaxed 38 defect structures with PBEsol, and then, with r²SCAN, the best at each charge that the defect held. A relaxation stops, often at its first step in the second functional, once it is predicted to gain under 4 meV more in the first or 8 meV in the second (16 after its first step), and that gain is counted. One that runs out of steps may have up to 50 meV left. The size correction (after Kumagai and Oba) uses a static permittivity of 9.4 to 11.4 by axis. Of the structures in PBEsol, 12 began from random distortions, at charges of 0, −1 and −2. Where PBEsol left other forms near the best there, the lowest few were relaxed in r²SCAN too. That stage found no clearly lower state that is counted.", "An electron that might trap itself beside it wasn't sought.", "Only the nearest neighbours are listed, so longer bonds may be left out.", "Every value leaves out spin–orbit coupling, which in r²SCAN hardly changes the host's gap.", "The host was relaxed with its symmetry kept. On a coarser k-mesh that both codes took, VASP's gap with the supercell's PAW files differs from our DFT code's in HSE06 by −0.025 eV (−0.3%), and in DD-RSH-CAM by −0.117 eV (−1.2%). The conduction-band bottom is set by our DFT code's gap, so depths below it from VASP's cells would change by as much against VASP's own.", "DD-RSH-CAM's share of exact exchange comes from the electronic permittivity in r²SCAN, and wasn't made self-consistent. Fitted to the screening in the random-phase approximation on r²SCAN's bands, its inverse range is 1.56 Å⁻¹.", "The search can still miss a lower structure. In 91 settled defects of a random sample, twelve further random starting structures at each charge that they held lowered the least energy at some Fermi level by over 0.1 eV in 11, in r²SCAN's first supercell. The median of those falls was 0.4 eV (17% of the gap), and the largest 1.9 eV. Counting unstable charges too, 27 of 424 states fell by over 0.1 eV. This record's values include no such further random structures.", "To scale any error here, 0.1 eV is 1.2% of this crystal's gap in HSE06. The tests and other runs of ours that the methods' notes cite mostly used earlier builds of the programs."], "on r²SCAN": ["Aligned by the mean electrostatic potential, HSE06's valence-band top lies 0.88 eV below r²SCAN's, and its conduction-band bottom 0.07 eV above r²SCAN's, whose gap is 7.15 eV with the supercell's settings. Unless it is said below, a deep level stays put while those edges move, so its depth changes by that edge's shift.", "With r²SCAN, VASP also relaxed the states that are stable or nearly so in a larger supercell, of 190 atoms whose images lie 12.7 Å apart, and corrected them likewise. That changed their energies by +0.09 eV at +1 with the hole trapped and −0.09 eV at 0. The results include those changes, while the structures are the first cell's. Any other charge takes the change of the nearest one that was repeated without a trapped carrier. Counting from the valence-band top, the first cell alone gave (+1/0) at 1.38 eV. A still larger cell might move (+1/0) by up to as much again, either way.", "At the level (+1/0) the hole is localised on a pair of O that were 2.32 Å apart. Its energy is taken from the orbital that it empties, in the distorted cell with that orbital filled, since r²SCAN would spread it out, and moves with the valence-band top from r²SCAN to HSE06. No negative state was found to be stable in the gap (though the crossing (0/−1) lies only 0.40 eV inside the conduction band).", "At a charge of 0, it has 6 O at 2.06 to 2.30 Å, where Al had 6 O at 1.86 to 1.97 Å, and lies 0.3 Å off the site. At a charge of +1 the defect has the localised hole. It is shared by two O, which close from 2.32 to 2.15 Å and hold 54% and 26% of its orbital.", "At a charge of −2 it or the atoms near it can rearrange, but the best such structure that was found misses being stable by 0.50 eV where it comes nearest: it has 6 O at 2.11 to 2.30 Å, where Al had 6 O at 1.86 to 1.97 Å, and lies 0.3 Å off the site, and one Al atom has moved 0.8 Å towards the defect's site.", "At a charge of +1 the defect can capture an electron from the conduction-band bottom, which frees 6.91 eV. The atoms then move, by 1.7 amu^½ Å in mass-weighted distance, and give 1.59 eV to phonons, so the emission peaks at 5.32 eV. That relaxation includes its change of +0.02 eV from the first supercell to the larger one in r²SCAN, since that cell changed the two charges' energies unequally. Of the first supercell's 1.57 eV, 0.49 eV is the correction for the cell's size, mostly for the ions' polarisation beyond it. The motion and its forces are only those within the cell. By the forces that set off that motion, the phonons' mean energy is 83 meV, and so the Huang–Rhys factor is 19. That makes the band 0.86 eV wide at half its height in the cold, and 0.89 eV at 300 K. The two states' parabolas cross 4.4 eV up, which is the classical barrier to capture without light. Any error in HSE06's gap passes into these energies. Stiff modes rule the phonons' mean energy, so the Huang–Rhys factor is a lower bound. In our tests of an earlier version of this method in GaN, emission peaks were 0.15 to 0.9 eV too low, or 4 to 26% of its gap.", "By this method a hole also traps itself in the perfect crystal, by 0.80 eV, so no more than the rest of its depth binds it to the defect.", "With the Fermi level at the valence-band top, the formation energy is 2.97 eV at a charge of +2. By these runs that charge is never stable, and in a larger cell the defect may not keep it.", "O₂ is taken as no richer than at 1000 K and 1 bar, and all else is at 0 K.", "Where Y has a partly filled d shell, its levels are less sure, since r²SCAN misplaces such a shell. HSE06 often makes so wide a gap too narrow, by a few tenths of an eV or, in the widest, by over 2 eV, so levels may lie further from one edge or both than is given, and one just inside the true gap may be missed. The edges' error also passes into the formation energies of charged states, and of those with a shallow or localised carrier.", "The chemical potentials rest on energies at 0 K in r²SCAN, by our DFT code, of the elements, the host and any competing phases, each relaxed within its symmetry and searched for lower magnetic states in small cells. Those phases were picked from lists of known and predicted crystals by earlier calculations and learned potentials' estimates, so one may have been missed. Unmeasured cells that seem to be only the host with a little of the guest weren't counted.", "The formation energy depends only on the difference between the two chemical potentials, and other pairs may give the same."], "on HSE06": ["Our DFT code then relaxed the perfect cell and six of the defect's structures in HSE06, on the same lattice. The perfect cell's atoms hardly moved. The valence-band top and the gap of 8.12 eV are HSE06's by our DFT code for the crystal's own cell, whose atoms were relaxed likewise, but on a k-mesh and with its symmetry kept. That widened the gap by 0.01 eV.", "At each structure's end our DFT code searched for a lower electronic state, with the net spin free. The atoms were held in that search, so it can miss a state that is lower only once they have moved. For the states that count it found none more than 0.03 eV lower.", "With r²SCAN, VASP also relaxed the states that are stable or nearly so in a larger supercell, of 190 atoms whose images lie 12.7 Å apart, and corrected them likewise. That changed their energies by +0.09 eV at +1 and −0.09 eV at 0. HSE06 wasn't run in that cell, and its energies at those charges are given the same changes. A still larger cell might move a level by up to as much again, either way. Any other charge takes the change of the nearest one that was repeated without a trapped carrier. Where its own hole is spread and not trapped, that state takes the change of the one without it.", "As the Fermi level rises through the gap, the defect's charge goes from +1 to 0. (+1/0) lies 0.37 eV above the valence-band top and 7.75 eV below the conduction-band bottom. No negative state was found to be stable in the gap (though the crossing (0/−2) lies only 0.06 eV inside the conduction band).", "Counting from the valence-band top, the study from r²SCAN's energies, in HSE06's gap of 8.11 eV on r²SCAN's structure, has (+1/0) at 1.20 eV. That study's energy at a charge of +1 isn't plain r²SCAN's, whose self-interaction tends to spread a carrier. The trapped hole's energy is taken from its orbital, as calculated in the same structure without that carrier.", "At a charge of 0, it has 6 O at 2.05 to 2.28 Å, where Al had 6 O at 1.86 to 1.97 Å, and lies 0.3 Å off the site. At a charge of +1, with one unpaired electron and 81% of the atoms' spin on two O, it has 6 O at 2.05 to 2.31 Å, where Al had 6 O at 1.86 to 1.97 Å, and lies 0.3 Å off the site.", "At a charge of −2 it can rearrange, but the best such structure that was found misses being stable by 0.13 eV where it comes nearest: it has 6 O at 2.10 to 2.28 Å, where Al had 6 O at 1.86 to 1.97 Å, and lies 0.3 Å off the site, and one Al atom has moved 0.8 Å towards the defect's site.", "The defect's own relaxation in HSE06 gained 0.06 eV at +2, 0.00 eV at +1, 0.01 eV at 0, 0.01 eV at −1 and 0.02 eV at −2. With self-interaction taken out, the study in r²SCAN traps a hole 1.20 eV from the valence-band top, at a charge of +1. Methods can differ by half an eV or more on such a carrier, even on one structure.", "At a charge of +1 the defect can capture an electron from the conduction-band bottom, which frees 7.75 eV. The atoms then move, by 1.7 amu^½ Å in mass-weighted distance, and give 1.63 eV to phonons, so the emission peaks at 6.13 eV. That relaxation includes its change of +0.02 eV from the first supercell to the larger one in r²SCAN, since that cell changed the two charges' energies unequally. Of the first supercell's 1.61 eV, 0.44 eV is the correction for the cell's size, mostly for the ions' polarisation beyond it. The motion and its forces are only those within the cell. By the forces that set off that motion, the phonons' mean energy is 83 meV, and so the Huang–Rhys factor is 20. That makes the band 0.86 eV wide at half its height in the cold, and 0.90 eV at 300 K. The two states' parabolas cross 5.8 eV up, which is the classical barrier to capture without light. Any error in HSE06's gap passes into these energies. Stiff modes rule the phonons' mean energy, so the Huang–Rhys factor is a lower bound. This hybrid's light, as it's calculated here, wasn't checked against measurement.", "HSE06 often makes so wide a gap too narrow, by a few tenths of an eV or, in the widest, by over 2 eV, so levels may lie further from one edge or both than is given, and one just inside the true gap may be missed.", "The search can miss holes that are trapped on separate anions, and the hybrid was given a further start for them only where its notes say so, on one choice of atoms. So a state with several holes may lie lower than any here, by some tenths of an eV or more, which would move or add levels on the valence band's side."], "on DD-RSH-CAM": ["Our DFT code then relaxed the perfect cell and six of the defect's structures in DD-RSH-CAM, on the same lattice. The perfect cell's atoms hardly moved. The valence-band top and the gap of 9.99 eV are DD-RSH-CAM's by our DFT code for the crystal's own cell, whose atoms were relaxed likewise, but on a k-mesh and with its symmetry kept. That widened the gap by 0.01 eV. DD-RSH-CAM's share of exact exchange falls from 100% at short range to 32% at long range, which is the inverse of the crystal's electronic permittivity, and is half way between at 0.3 Å.", "At a charge of +2, some of the holes are in a bond between the host's own O atoms. In DD-RSH-CAM the lowest such bond that we found in the perfect crystal, calculated likewise, has its own level (+2/0) 1.26 eV above the valence-band top. The defect's state in DD-RSH-CAM lies 0.06 eV higher than it would with such holes in such bonds far away (by that bond's energy in the first supercell), so they are taken as the host's, and that method counts no charge from +2 up. Whether a charge more positive than +1 is stable isn't known.", "At each structure's end our DFT code searched for a lower electronic state, with the net spin free. The atoms were held in that search, so it can miss a state that is lower only once they have moved. For the states that count it found none more than 0.03 eV lower.", "With r²SCAN, VASP also relaxed the states that are stable or nearly so in a larger supercell, of 190 atoms whose images lie 12.7 Å apart, and corrected them likewise. That changed their energies by +0.09 eV at +1 and −0.09 eV at 0. DD-RSH-CAM wasn't run in that cell, and its energies at those charges are given the same changes. A still larger cell might move a level by up to as much again, either way. Any other charge takes the change of the nearest one that was repeated without a trapped carrier. Where its own hole is spread and not trapped, that state takes the change of the one without it.", "As the Fermi level rises through the gap, the defect's charge seems to go from +2 to +1, then 0, then −2. (+2/+1) isn't settled, and came out 0.82 eV above the valence-band top and 9.17 eV below the conduction-band bottom. (+1/0) lies 1.71 eV above the valence-band top and 8.28 eV below the conduction-band bottom. (0/−2) lies 9.52 eV above the valence-band top and 0.47 eV below the conduction-band bottom. It takes more than one electron at once (negative U), and there the charge −1 lies 0.30 eV higher.", "Counting from the valence-band top, the study from r²SCAN's energies, in HSE06's gap of 8.1 eV, has (+1/0) at 1.20 eV. That puts (+1/0) 6.91 eV below HSE06's conduction-band bottom. That study's energy at a charge of +1 isn't plain r²SCAN's, whose self-interaction tends to spread a carrier. The trapped hole's energy is taken from its orbital, as calculated in the same structure without that carrier.", "At a charge of 0, it has 6 O at 2.06 to 2.27 Å, where Al had 6 O at 1.86 to 1.97 Å, and lies 0.3 Å off the site. At a charge of +1, with one unpaired electron and 75% of the atoms' spin on one O, it has 6 O at 2.07 to 2.31 Å, where Al had 6 O at 1.86 to 1.97 Å, and lies 0.3 Å off the site. At a charge of +2, it has 6 O at 2.00 to 2.43 Å, where Al had 6 O at 1.86 to 1.97 Å, and lies 0.5 Å off the site, and one O atom has moved 1.0 Å off its site, and two O have formed a bond of 1.44 Å. At a charge of −2, it has 6 O at 2.11 to 2.28 Å, where Al had 6 O at 1.86 to 1.97 Å, and one Al atom has moved 0.9 Å towards the defect's site.", "The defect's own relaxation in DD-RSH-CAM gained 0.14 eV at +2, 0.10 eV at +1, 0.02 eV at 0, 0.01 eV at −1 and 0.04 eV at −2. With self-interaction taken out, the study in r²SCAN traps a hole 1.20 eV from the valence-band top, at a charge of +1. Methods can differ by half an eV or more on such a carrier, even on one structure.", "At a charge of +1 the defect can capture an electron from the conduction-band bottom, which frees 8.28 eV. The atoms then move, by 2.2 amu^½ Å in mass-weighted distance, and give 1.90 eV to phonons, so the emission peaks at 6.38 eV. That relaxation includes its change of +0.02 eV from the first supercell to the larger one in r²SCAN, since that cell changed the two charges' energies unequally. Of the first supercell's 1.88 eV, 0.43 eV is the correction for the cell's size, mostly for the ions' polarisation beyond it. The motion and its forces are only those within the cell. By the forces that set off that motion, the phonons' mean energy is 75 meV, and so the Huang–Rhys factor is 25. That makes the band 0.89 eV wide at half its height in the cold, and 0.94 eV at 300 K. The two states' parabolas cross 5.4 eV up, which is the classical barrier to capture without light. Any error in DD-RSH-CAM's gap passes into these energies. Stiff modes rule the phonons' mean energy, so the Huang–Rhys factor is a lower bound. This hybrid's light, as it's calculated here, wasn't checked against measurement.", "In our tests on oxides of Zn, Cd or main-group metals, DD-RSH-CAM's gap was usually wider than the measured one, in nine of them by 0.7 eV on average. So this gap may be too wide, and levels may lie nearer one edge or both than is given.", "The search can miss holes that are trapped on separate anions, and the hybrid was given a further start for them only where its notes say so, on one choice of atoms. So a state with several holes may lie lower than any here, by some tenths of an eV or more, which would move or add levels on the valence band's side.", "This Y has its usual valence at a charge of 0, so at −2 the last electrons may be trapped on the host's atoms beside it.", "This Y has no valence electron left to give once the defect's charge is 0, so at +2 the further holes are on the host's atoms."]}, "run_times": ["HSE06 single point, with a search for lower states, in our DFT code (80 atoms): 145 s on 8 vCPUs (AMD EPYC).", "HSE06 relaxation, with a search for lower states, in our DFT code (80 atoms): 60 s on 8 vCPUs (AMD EPYC).", "HSE06 band edges of the host in our DFT code (10 atoms): 10 s on 16 vCPUs (AMD EPYC).", "HSE06 relaxation of the host's own cell in our DFT code (10 atoms): 27 s on 8 vCPUs (Intel Xeon).", "HSE06 band edges of the host in our DFT code (10 atoms): 23 s on 8 vCPUs (AMD EPYC).", "HSE06 relaxation, with a search for lower states, in our DFT code, 6 runs (80 atoms): 13 to 40 s each on one H200.", "DD-RSH-CAM single point, with a search for lower states, in our DFT code (80 atoms): 190 s on 8 vCPUs (AMD EPYC).", "DD-RSH-CAM relaxation, with a search for lower states, in our DFT code (80 atoms): 142 s on 8 vCPUs (AMD EPYC).", "DD-RSH-CAM band edges of the host in our DFT code (10 atoms): 16 s on 16 vCPUs (AMD EPYC).", "DD-RSH-CAM relaxation of the host's own cell in our DFT code (10 atoms): 128 s on 8 vCPUs (Intel Xeon).", "DD-RSH-CAM band edges of the host in our DFT code (10 atoms): 110 s on 8 vCPUs (Intel Xeon).", "DD-RSH-CAM relaxation, with a search for lower states, in our DFT code, 6 runs (80 atoms): 24 to 58 s each on one H200.", "HSE06 single point, with a search for lower states, in our DFT code (80 atoms): 11 s on one H200.", "DD-RSH-CAM single point, with a search for lower states, in our DFT code (80 atoms): 25 s on one H200.", "HSE06 single point of a reference in our DFT code, 2 runs (1 to 2 atoms): 11 to 32 s each on 8 vCPUs (AMD EPYC).", "r²SCAN single point, with a search for lower states, in our DFT code, 3 runs (80 atoms): 26 to 42 s each on 8 vCPUs (AMD EPYC, Intel Xeon).", "r²SCAN single point of a reference in our DFT code, 2 runs (1 to 2 atoms): 3 to 11 s each on 8 vCPUs (AMD EPYC, Intel Xeon)."]}